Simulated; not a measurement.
{"formula": "La2CuSbS5", "space_group": "Ima2", "property": "lattice thermal conductivity", "of": {"temperature_K": 300}, "method": {"name": "harmonic phonons by finite displacements in r²SCAN", "program": "Our DFT code for the forces and phonopy 4.13 for the interpolation, with our own scripts for the force constants and sums", "known_error": "In our tests of r²SCAN, 11 of 136 crystals with a measured structure had an imaginary mode, and in 7 crystals whose lowest mode was at 20i to 73i cm⁻¹, VASP's lay within 9 cm⁻¹ of it."}, "notes": ["Wavevectors q are in the reciprocal axes of the conventional cell. After ≡ comes the shortest equivalent one.", "The values leave out spin–orbit coupling.", "The remaining notes are on the crystal's structure and ground state.", "r²SCAN puts Cu's and Ag's filled d levels too high, so such a compound's gap is typically 0.6 to 1.1 eV too narrow, and can close."], "caution": "Some of these results are doubtful; see the notes after them.", "structure": {"cell": {"a": 13.302, "b": 7.603, "c": 7.71}, "sites": [["La", "4a", 0, 0, 0], ["La", "4b", 0.25, 0.1372, 0.387], ["Cu", "4a", 0, 0, 0.5357], ["Sb", "4b", 0.25, 0.6766, 0.2217], ["S", "4b", 0.25, 0.5111, 0.4994], ["S", "8c", 0.1019, 0.6574, 0.8327], ["S", "8c", 0.1044, 0.1815, 0.6717]], "relaxed_in": "r²SCAN", "starting_structure": "a calculated one from the Materials Project"}, "values": {"conductivity_W_per_m_K": null}, "ground_state": {"method": "r²SCAN", "program": "our DFT code", "energy_above_hull_meV_per_atom": 2, "magnetic_order": "none"}, "notes_on_the_results": {"notes": ["No conductivity was calculated, since the Boltzmann equation needs every phonon to be real.", "There are imaginary modes at 2 of the 5 wavevectors that were calculated. The lowest calculated mode is 63i cm⁻¹ at the zone-boundary point q = (0, 0, 1) ≡ (1, 0, 0). It has 74% of its kinetic energy on S and 25% on La. S moves furthest. So the crystal would distort at 0 K, unless zero-point motion prevents it. Heat can make such a structure stable, which harmonic phonons can't show."]}, "run_times": {"this_property": ["Our DFT code, r²SCAN single point (18 atoms, 4×4×4 k-mesh): 42 s on 4 vCPUs (AMD EPYC).", "Our DFT code, r²SCAN single point, 133 runs: from 16 s (18 atoms, 4×4×4 k-mesh) to 80 s (36 atoms, 32 k-points) on 16 vCPUs, summing to 79 min.", "Our DFT code, r²SCAN DFPT permittivity and Born charges with their ground state (18 atoms, 36 k-points, further k-points of its own for the field's response): 29 s on 16 vCPUs (AMD EPYC).", "phonopy, phonon spectrum and thermal properties from given force constants (18 atoms): 6 s on 4 vCPUs (AMD EPYC).", "phonopy, phonon density of states from given force constants (18 atoms): 3 s on 4 vCPUs (AMD EPYC).", "Together these used 21 vCPU-hours."]}}